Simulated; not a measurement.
{"formula": "CdSiAsP", "space_group": "Cc", "property": "Seebeck coefficient against doping and temperature", "of": {"carriers": "electrons"}, "method": {"name": "Boltzmann equation at a constant relaxation time, on HSE06's bands with spin–orbit coupling, as our own script fitted them to its levels and r²SCAN's", "program": "The DFT code and BoltzTraP2 26.3.1", "known_error": "In our only tests with gaps over 1 eV in r²SCAN, on three oxides and TiCoSb, whose gaps reach 2.2 eV, it fell short of all 14 measured coefficients, typically by a third."}, "notes": ["Each mass is that of one parabolic band with as many electrons and the same conductivity or Seebeck coefficient.", "The values without an axis are for grains of all orientations side by side. In so low a symmetry the axes are the conductivity's principal ones, which are found anew at each doping and temperature.", "While one sign of carrier conducts, the coefficient depends on how the relaxation time changes with energy, and not on its length. The second set of values has scattering in proportion to the density of states, which in doped crystals missed measurements by more, nearly always falling short, and sometimes had the wrong sign.", "Doping only moves the Fermi level in the static crystal's bands, which is crude at 10²¹ per cm³. Phonon drag and polarons are left out, and whether the crystal can be so doped or so heated isn't calculated.", "The remaining notes are on the crystal's structure and ground state.", "The gap in r²SCAN is typically 20 to 30% too narrow, by our tests."], "structure": {"cell": {"a": 8.217, "b": 8.213, "c": 6.694, "beta": 127.05}, "sites": [["Cd", "4a", 0, 0.1332, 0], ["Si", "4a", 0.0128, 0.38, 0.5], ["As", "4a", 0.1545, 0.1443, 0.7493], ["P", "4a", 0.1121, 0.3991, 0.251]], "relaxed_in": "r²SCAN", "starting_structure": "a calculated one from the Open Quantum Materials Database"}, "values": {"net_doping_per_cm3": [1e+18, 1e+19, 1e+20, 1e+21], "seebeck_coefficient_microvolt_per_K": {"300 K": [-364, -178, -60, -42], "600 K": [-469, -277, -140, -80], "900 K": [-563, -369, -212, -111]}, "seebeck_coefficient_with_scattering_by_density_of_states_microvolt_per_K": {"300 K": [-318, -137, -18, -13], "600 K": [-402, -210, -48, -17], "900 K": [-457, -262, -88, -21]}, "seebeck_coefficient_by_axis_microvolt_per_K": {"best conducting": {"300 K": [-363, -177, -56, -47], "600 K": [-464, -271, -130, -85], "900 K": [-551, -357, -200, -115]}, "second": {"300 K": [-364, -178, -57, -38], "600 K": [-464, -272, -131, -78], "900 K": [-552, -358, -200, -110]}, "third": {"300 K": [-368, -182, -71, -41], "600 K": [-487, -297, -169, -75], "900 K": [-599, -406, -246, -108]}}, "conductivity_over_relaxation_time_1e18_per_ohm_m_s": {"300 K": [0.079, 0.78, 7.0, 67], "600 K": [0.075, 0.75, 7.0, 65], "900 K": [0.072, 0.71, 6.9, 62]}, "conductivity_over_relaxation_time_by_axis_1e18_per_ohm_m_s": {"best conducting": {"300 K": [0.097, 0.95, 8.3, 73], "600 K": [0.091, 0.89, 8.1, 70], "900 K": [0.083, 0.82, 7.6, 65]}, "second": {"300 K": [0.094, 0.92, 8.1, 64], "600 K": [0.088, 0.87, 7.9, 64], "900 K": [0.081, 0.8, 7.5, 61]}, "third": {"300 K": [0.046, 0.46, 4.6, 64], "600 K": [0.047, 0.47, 5.1, 63], "900 K": [0.051, 0.52, 5.5, 60]}}, "undoped_seebeck_coefficient_microvolt_per_K": {"900 K": -267}, "undoped_seebeck_coefficient_with_scattering_by_density_of_states_microvolt_per_K": {"900 K": -614}, "undoped_seebeck_coefficient_by_axis_microvolt_per_K": {"best conducting": {"900 K": -193}, "second": {"900 K": -396}, "third": {"900 K": -208}}, "undoped_conductivity_over_relaxation_time_1e18_per_ohm_m_s": {"900 K": 6.2e-05}, "undoped_conductivity_over_relaxation_time_by_axis_1e18_per_ohm_m_s": {"best conducting": {"900 K": 7e-05}, "second": {"900 K": 6.4e-05}, "third": {"900 K": 5e-05}}, "undoped_carriers_of_each_sign_per_cm3": {"900 K": 540000000000000.0}, "fermi_level_above_the_conduction_band_bottom_eV": {"300 K": [-0.04, 0.03, 0.2, 0.49], "600 K": [-0.15, -0.02, 0.17, 0.47], "900 K": [-0.28, -0.09, 0.13, 0.45]}, "conductivity_mass_in_electron_masses": {"300 K": [0.36, 0.36, 0.4, 0.42], "600 K": [0.37, 0.38, 0.4, 0.43], "900 K": [0.39, 0.39, 0.41, 0.46]}, "seebeck_mass_in_electron_masses": {"300 K": [0.37, 0.37, 0.44, 1.4], "600 K": [0.41, 0.42, 0.59, 1.4], "900 K": [0.57, 0.59, 0.77, 1.4]}, "highest_power_factor_over_relaxation_time_1e10_W_per_m_K2_s": {"300 K": 12, "600 K": 42, "900 K": 76}, "doping_at_that_power_factor_per_cm3": {"300 K": 1e+21, "600 K": 1e+21, "900 K": 1e+21}, "seebeck_coefficient_at_that_power_factor_microvolt_per_K": {"300 K": -42, "600 K": -80, "900 K": -111}, "with_a_coefficient_of_at_least_100_microvolt_per_K": {"highest_power_factor_over_relaxation_time_1e10_W_per_m_K2_s": {"300 K": 2.6, "600 K": 38}, "doping_at_that_power_factor_per_cm3": {"300 K": 2e+19, "600 K": 5e+20}, "seebeck_coefficient_at_that_power_factor_microvolt_per_K": {"300 K": -136, "600 K": -101}}, "gap_of_these_bands_eV": 1.8}, "ground_state": {"method": "r²SCAN", "program": "dft", "energy_above_hull_meV_per_atom": 3, "magnetic_order": "none"}, "notes_on_the_results": {"notes": ["The bands are r²SCAN's, corrected by a fit to HSE06's own levels at 46 k-points. Near the edges the fit misses a point that is left out of it by about 3 meV, on average.", "The bands have a gap of 1.80 eV, against a gap of 1.45 eV in r²SCAN with spin–orbit coupling.", "Within 0.3 eV of their bottom, the conduction bands have minima at Γ (one valley), at a point near k = (0.19, 0.19, 0.4) (4 valleys, 0.26 eV higher) and at Γ (one valley, 0.29 eV higher). Here k is in the reciprocal axes of the conventional cell. Valleys with a barrier of under 15 meV between them count as one. Where two bands cross, the interpolation can make the crossing look like a valley.", "The sums count the calculated bands' states within 1.2 eV of the band edges, with BoltzTraP2's limit on the Fermi function's argument (fd._FD_XMAX) set to 60. For the second set, our script finds the mean squared velocity at each energy in bins of 0.005 meV, on up to eight randomly shifted k-meshes.", "BoltzTraP2 interpolated the bands from 523 k-points that symmetry leaves distinct, and misses further points near the edges by about 1 meV. As a check, the sums were repeated with those further points in the interpolation, with other random shifts. That changes the given tables of Seebeck coefficients and conductivities by 1% or less, with a coefficient's size taken as at least 86 μV/K and at most 500.", "The undoped values hang on the gap, and the coefficient above all on the assumption that electrons and holes have the same relaxation time. At 900 K they hold only for a perfect crystal, since a real one's defects can outnumber so few carriers. At 300 and 600 K so few carriers cross the gap that they aren't given.", "The highest power factor is sought among the dopings of 10¹⁷ to 10²¹ per cm³ that give the coefficient the carriers' own sign, and leave the Fermi level within 0.5 eV of the gap. At 300, 600 and 900 K it is still rising at one of those limits. At 300 and 600 K its coefficient is under 100 μV/K in size, so the carriers' own conduction of heat would leave a poor thermoelectric."]}, "run_times": {"this_property": ["r²SCAN+SOC single point with band energies, 7 runs (8 atoms, 60 k-points): from 10 s (bands at 10 k-points) to 32 s (bands at 120 k-points) on 16 vCPUs (AMD EPYC), summing to 2.8 min.", "Gaussian-process model of a hybrid's correction to the bands, 3 runs: 3 s each on 4 vCPUs (AMD EPYC), summing to 9 s.", "HSE06+SOC single point with band energies, 2 runs (8 atoms, 3×3×3 k-mesh, light settings): 92 s (bands at 16 k-points) and 2.2 min (bands at 20 k-points) on 16 vCPUs (AMD EPYC).", "BoltzTraP2, band interpolation and Boltzmann transport, 2 runs (8 atoms, 16 bands): 68 s (559 irreducible k-points) and 70 s (523 irreducible k-points) on 4 vCPUs (AMD EPYC).", "BoltzTraP2, band interpolation and search for valleys (8 atoms, 16 bands, 523 irreducible k-points): 37 s on 4 vCPUs (AMD EPYC).", "Together these used 2.0 vCPU-hours."]}}